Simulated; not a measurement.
{"formula": "CrMnFeAl", "space_group": "R3m", "property": "optical response and colour of a metal", "method": {"name": "r²SCAN", "program": "dft", "known_error": "In our tests on 21 metals, its reflectance near 633 nm missed the measured one by 4 percentage points in the median, but by 19 to 28 in copper, TiN and AuAl₂, and in an earlier test by 38 in VN."}, "notes": ["The spectrum is that of independent particles, without local fields or spin–orbit coupling. The free electrons' damping isn't calculated, but taken as 0.1 eV. The transitions between bands are smeared by 0.1 eV, and their lifetimes, which would smooth peaks and dips, are left out.", "A reflectance is a flat surface's at normal incidence, and the colour is that of its mirror reflection in daylight. They and ε are means over polarisations. The film is free-standing and has that mean ε, and the sunlight is AM1.5G. The sphere is far smaller than the wavelength, and a value for a range is a mean over photon energy.", "These are the figures of the magnetic order that is given, and can change much with that order. The plasma energy and colour can be far off if the moments are false.", "The lowest plasmon is taken as the first energy at which ε₁ rises through zero with an ε₂ under 2, or under 5 if that zero is sharp. The strongest peak of energy loss can lie far higher. Over 8 eV ε₁ often grazes zero, so the plasmon can be many eV wide, and another zero could have counted. Its energy hasn't been tested against measurement.", "The remaining notes are on the crystal's structure and ground state.", "r²SCAN puts the magnetic metals Cr, Fe and Co too low in energy beside many of their compounds, so one that has been made can seem unstable, most of all where that element is among its competing phases.", "r²SCAN can give a metal moments that are too large, or that the real one lacks, and can choose the wrong order."], "caution": "The crystal's structure or ground state is in some doubt; see the notes after the results.", "structure": {"cell": {"a": 4.186, "c": 10.203}, "sites": [["Cr", "3a", 0, 0, 0], ["Mn", "3a", 0, 0, 0.2636], ["Fe", "3a", 0, 0, 0.7729], ["Al", "3a", 0, 0, 0.5136]], "relaxed_in": "r²SCAN", "starting_structure": "a calculated one from the Open Quantum Materials Database"}, "values": {"unscreened_plasma_energy_of_free_electrons_eV": 2.09, "least_unscreened_plasma_energy_over_polarisations_eV": 0.89, "polarisation_of_plasmon_and_onset": "across c", "lowest_plasmon_eV": 17.01, "interband_onset_eV": null, "reflectance_percent": {"450 nm": 52, "550 nm": 58, "633 nm": 55, "650 nm": 54}, "permittivity_at_633_nm": {"ε1": 6.3, "ε2": 26}, "interband_ε2": {"0.5 eV": 67, "0.75 eV": 54, "1 eV": 39, "1.25 eV": 34, "1.5 eV": 28, "2 eV": 26, "3 eV": 18, "5 eV": 7.6}, "colour_CIELAB": {"L*": 80, "a*": -2, "b*": 4, "C*": 4}, "sunlight_absorbed_by_an_opaque_piece_percent": 43, "daylight_through_a_10_nm_film_percent": 18, "width_of_hyperbolic_range_eV": 0.0, "absorption_of_a_small_sphere_in_water_um2_per_um3": {"400 to 700 nm": 12, "700 to 1350 nm": 4.1}, "mean_interband_ε2_from_800_to_2500_nm": 42}, "ground_state": {"method": "r²SCAN", "program": "dft", "energy_above_hull_meV_per_atom": 160, "magnetic_order": "antiferromagnetic"}, "notes_on_the_results": {"notes": ["The free electrons' plasma energy is 2.09 eV (2.5 across c and 0.9 along c). The plasmon is given for light polarised across c, where the crystal conducts best. That polarisation's ε₁ first rises through zero at 0.23 eV, but with an ε₂ of 58 that is too damped to count as a plasmon. The lowest zero that is sharp, or has little loss, is the plasmon at 17.01 eV.", "Up to 8 eV, the mean ε₂ of the transitions between bands has a local peak of 62 at 0.6 eV. For light polarised across c, the ε₂ of the transitions between bands is already over 1 at 0.3 eV, the lowest energy that is looked at, so no onset is given. A clear window, in which it stays under 1 just above the plasmon, is looked for only where the plasmon lies under 5 eV.", "At 633 nm, depending on the polarisation, it reflects 54% across c and 56% along c, a contrast of 2 points.", "The absorption of a small sphere of it in water has no strong, clear peak between 0.5 and 5 eV, but rises to 71 μm² per μm³ by 5 eV. The sphere's plasmon needs ε₁ near −3.5 and a small ε₂.", "From 2.78 eV to 2.96 eV, ε₁ is negative for one polarisation and positive for another, and that is the widest of several such stretches. But to count as hyperbolic it has to be larger in size than ε₂ in both, and no such range is 0.05 eV wide. Within that stretch it comes nearest at 2.82 eV, where ε is 1.2 + 18i across c and −1.6 + 24i along c.", "The remaining notes are on the crystal's structure and ground state.", "The crystal's relaxation began in space group F-43m with 4 atoms in the primitive cell, and didn't keep that symmetry.", "Against the structure on which the magnetic orders were first compared, the lowest one's relaxation strains the crystal by up to 1.5% and shifts atoms by up to 0.13 Å."]}, "run_times": {"this_property": ["r²SCAN single point with independent-particle optics (8 atoms, 864 k-points, 113 bands, k·p interpolation between the k-points, spin-polarised): 2.9 min on 4 vCPUs (AMD EPYC)."]}}